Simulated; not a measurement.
{"material": "Si₀.₉₃₇₅Ge₀.₀₆₂₅/Si₀.₆₂₅Ge₀.₃₇₅ on Si₀.₇₅Ge₀.₂₅(001)", "family": "junctions of silicon, germanium and tin", "design": {"substrate": "Si0.75Ge0.25", "face": "001", "first": "Si0.9375Ge0.0625", "second": "Si0.625Ge0.375"}, "junction": "Si₀.₉₃₇₅Ge₀.₀₆₂₅/Si₀.₆₂₅Ge₀.₃₇₅ on Si₀.₇₅Ge₀.₂₅(001)", "substrate": "Si0.75Ge0.25", "face": "001", "method": "VASP. Each layer is strained to the substrate's lattice and relaxed in r²SCAN+rVV10. Its band edges are HSE06's, plus the shift that spin–orbit coupling gives the valence edge in r²SCAN. A superlattice of the two, relaxed in r²SCAN, lines them up. An alloy's conduction edge is the centre of its lowest unfolded valley. Its valence edge comes from the centre of its cell's three top levels, split again by the standard three-band formula, with its parents' calculated splitting under this strain and the cell's own strength of spin–orbit coupling.", "check_against_measurements": {"summary": "Against 19 measured junctions on (001), the barrier for holes missed by 0.10 eV on average, which passed narrowly. Most were measured by only one laboratory each, 17 have pure silicon as one side, and only three differ in tin, by up to 10%. The four barriers for electrons all join silicon to alloys with at most 35% germanium, so those in germanium-rich or tin alloys are unchecked, as are junctions of germanium with its tin alloys, the (110) face and the gaps.", "properties": {"barrier for holes": {"bar": "met", "least_change_taken_as_resolved": "0.2 eV"}, "barrier for electrons": {"bar": "missed, with only four measured junctions against the six needed, though those were 0.05 eV off on average", "least_change_taken_as_resolved": "0.2 eV"}}}, "limits": "The atoms are at rest and the interfaces abrupt. Each layer is taken as coherent and uniform, whether or not it could be grown so. This method's gaps are mostly too small, by up to about 0.3 eV in cubic III–V compounds, 0.5 in cubic II–VI ones and 0.9 in ZnO, so it can close a narrow gap that is really open. Against the centre of the top levels in cells of 256 atoms, in r²SCAN without spin–orbit coupling, an alloy's valence edge was mostly within 0.04 eV, but up to 0.12 too low in alloys of very unlike anions, whose highest, partly localised level lay up to 0.18 above it. The small cell also mixes the valleys, so the conduction edge can lie 0.3 eV above the cell's lowest level, and is then uncertain by about 0.1.", "definition": "A barrier is the step in energy that a carrier meets in passing from the first layer into the second, as the mean of the superlattice's two interfaces. For electrons it is the second layer's conduction edge less the first's, and for holes the first layer's valence edge less the second's.", "barriers_eV": {"HSE06": {"electrons": 0.237, "holes": -0.198}, "HSE06 with spin–orbit coupling": {"electrons": 0.237, "holes": -0.24}}, "alignment_as_calculated": "of type II, with electrons in the first layer and holes in the second, whose edges lie 0.74 eV apart", "first_layer": {"material": "Si0.9375Ge0.0625", "cell": "one special quasirandom structure of 32 atoms", "unstrained_a_by_Vegards_law_A": 5.445, "mean_strain_in_plane_percent": 0.75, "strain_along_growth_axis_percent": -0.63, "mean_tensile_stress_in_plane_GPa": 1.4, "mean_bond_lengths_A": {"Si–Ge": 2.394, "Si–Si": 2.361}, "band_gap_eV": {"HSE06": 0.985, "HSE06 with spin–orbit coupling": 0.978}, "HSE06_valleys_above_conduction_edge_eV": {"Δ": [0.13, 0.13, 0.0], "X": [0.26, 0.26, 0.12], "L": [1.04, 1.04, 1.04, 1.04], "Γ": [2.2]}, "splitting_of_top_two_valence_bands_from_its_parents_under_this_strain_eV": 0.081, "small_cells_own_highest_level_above_the_valence_edge_eV": 0.003, "structure_before_relaxing": {"cell_A": [[7.758, 0.0, 0.0], [0.0, 7.758, 0.0], [0.0, 0.0, 10.813]], "symbols": ["Si", "Si", "Si", "Si", "Si", "Si", "Si", "Si", "Si", "Si", "Si", "Si", "Si", "Si", "Si", "Si", "Si", "Si", "Si", "Si", "Si", "Ge", "Si", "Si", "Si", "Si", "Si", "Si", "Si", "Si", "Si", "Ge"], "positions_A": [[0.0, 0.0, 0.676], [1.94, 0.0, 2.028], [1.94, 1.94, 3.379], [0.0, 1.94, 4.731], [0.0, 0.0, 6.083], [1.94, 0.0, 7.434], [1.94, 1.94, 8.786], [0.0, 1.94, 10.138], [0.0, 3.879, 0.676], [1.94, 3.879, 2.028], [1.94, 5.819, 3.379], [0.0, 5.819, 4.731], [0.0, 3.879, 6.083], [1.94, 3.879, 7.434], [1.94, 5.819, 8.786], [0.0, 5.819, 10.138], [3.879, 0.0, 0.676], [5.819, 0.0, 2.028], [5.819, 1.94, 3.379], [3.879, 1.94, 4.731], [3.879, 0.0, 6.083], [5.819, 0.0, 7.434], [5.819, 1.94, 8.786], [3.879, 1.94, 10.138], [3.879, 3.879, 0.676], [5.819, 3.879, 2.028], [5.819, 5.819, 3.379], [3.879, 5.819, 4.731], [3.879, 3.879, 6.083], [5.819, 3.879, 7.434], [5.819, 5.819, 8.786], [3.879, 5.819, 10.138]]}, "structure_after_relaxing": {"cell_A": [[7.758, 0.0, 0.0], [0.0, 7.758, 0.0], [0.0, 0.0, 10.821]], "symbols": ["Si", "Si", "Si", "Si", "Si", "Si", "Si", "Si", "Si", "Si", "Si", "Si", "Si", "Si", "Si", "Si", "Si", "Si", "Si", "Si", "Si", "Ge", "Si", "Si", "Si", "Si", "Si", "Si", "Si", "Si", "Si", "Ge"], "positions_A": [[-0.0, 0.001, 0.675], [1.936, 0.004, 2.033], [1.936, 1.943, 3.382], [0.004, 1.943, 4.73], [0.024, 0.003, 6.062], [1.936, 0.003, 7.434], [1.939, 1.94, 8.792], [0.003, 1.943, 10.15], [0.003, 3.878, 0.681], [1.936, 3.875, 2.034], [1.94, 5.815, 3.376], [0.004, 5.815, 4.729], [0.001, 3.876, 6.082], [1.936, 3.876, 7.435], [1.916, 5.818, 8.772], [0.004, 5.815, 10.149], [3.879, 0.024, 0.695], [5.822, 0.004, 2.034], [5.822, 1.939, 3.387], [3.875, 1.943, 4.73], [3.855, -0.0, 6.068], [5.822, 0.003, 7.435], [5.819, 1.963, 8.813], [3.876, 1.943, 10.15], [3.876, 3.855, 0.701], [5.822, 3.875, 2.035], [5.818, 5.819, 3.382], [3.875, 5.815, 4.73], [3.879, 3.879, 6.088], [5.823, 3.876, 7.436], [5.843, 5.795, 8.792], [3.876, 5.815, 10.15]]}}, "second_layer": {"material": "Si0.625Ge0.375", "cell": "one special quasirandom structure of 32 atoms", "unstrained_a_by_Vegards_law_A": 5.514, "mean_strain_in_plane_percent": -0.51, "strain_along_growth_axis_percent": 0.14, "mean_tensile_stress_in_plane_GPa": -0.6, "mean_bond_lengths_A": {"Ge–Ge": 2.43, "Si–Ge": 2.389, "Si–Si": 2.354}, "band_gap_eV": {"HSE06": 1.025, "HSE06 with spin–orbit coupling": 0.976}, "HSE06_valleys_above_conduction_edge_eV": {"Δ": [0.0, 0.0, 0.03], "X": [0.14, 0.11, 0.13], "L": [0.64, 0.65, 0.64, 0.64], "Γ": [1.9]}, "splitting_of_top_two_valence_bands_from_its_parents_under_this_strain_eV": 0.04, "small_cells_own_highest_level_above_the_valence_edge_eV": -0.001, "structure_before_relaxing": {"cell_A": [[7.758, 0.0, 0.0], [0.0, 7.758, 0.0], [0.0, 0.0, 11.081]], "symbols": ["Si", "Si", "Si", "Si", "Si", "Si", "Si", "Ge", "Si", "Si", "Si", "Si", "Si", "Si", "Ge", "Ge", "Ge", "Si", "Si", "Si", "Ge", "Si", "Ge", "Ge", "Ge", "Ge", "Ge", "Si", "Ge", "Ge", "Si", "Si"], "positions_A": [[0.0, 0.0, 0.693], [1.94, 0.0, 2.078], [1.94, 1.94, 3.463], [0.0, 1.94, 4.848], [0.0, 0.0, 6.233], [1.94, 0.0, 7.618], [1.94, 1.94, 9.003], [0.0, 1.94, 10.388], [0.0, 3.879, 0.693], [1.94, 3.879, 2.078], [1.94, 5.819, 3.463], [0.0, 5.819, 4.848], [0.0, 3.879, 6.233], [1.94, 3.879, 7.618], [1.94, 5.819, 9.003], [0.0, 5.819, 10.388], [3.879, 0.0, 0.693], [5.819, 0.0, 2.078], [5.819, 1.94, 3.463], [3.879, 1.94, 4.848], [3.879, 0.0, 6.233], [5.819, 0.0, 7.618], [5.819, 1.94, 9.003], [3.879, 1.94, 10.388], [3.879, 3.879, 0.693], [5.819, 3.879, 2.078], [5.819, 5.819, 3.463], [3.879, 5.819, 4.848], [3.879, 3.879, 6.233], [5.819, 3.879, 7.618], [5.819, 5.819, 9.003], [3.879, 5.819, 10.388]]}, "structure_after_relaxing": {"cell_A": [[7.758, 0.0, 0.0], [0.0, 7.758, 0.0], [0.0, 0.0, 11.044]], "symbols": ["Si", "Si", "Si", "Si", "Si", "Si", "Si", "Ge", "Si", "Si", "Si", "Si", "Si", "Si", "Ge", "Ge", "Ge", "Si", "Si", "Si", "Ge", "Si", "Ge", "Ge", "Ge", "Ge", "Ge", "Si", "Ge", "Ge", "Si", "Si"], "positions_A": [[0.009, 0.004, 0.742], [1.916, -0.007, 2.106], [1.929, 1.935, 3.45], [0.004, 1.931, 4.838], [0.008, -0.002, 6.209], [1.914, 0.023, 7.577], [1.923, 1.935, 8.926], [0.039, 1.933, 10.383], [0.029, 3.877, 0.716], [1.915, 3.886, 2.106], [1.925, 5.823, 3.456], [0.036, 5.825, 4.859], [0.028, 3.879, 6.182], [1.913, 3.855, 7.576], [1.949, 5.822, 8.947], [-0.018, 5.827, 10.388], [3.873, -0.022, 0.721], [5.844, 0.025, 2.086], [5.829, 1.915, 3.477], [3.876, 1.93, 4.786], [3.872, 0.003, 6.202], [5.844, -0.029, 7.573], [5.835, 1.914, 8.953], [3.842, 1.932, 10.324], [3.849, 3.903, 0.692], [5.844, 3.853, 2.086], [5.833, 5.845, 3.484], [3.844, 5.826, 4.806], [3.848, 3.874, 6.173], [5.844, 3.91, 7.571], [5.81, 5.844, 8.975], [3.895, 5.829, 10.332]]}}, "superlattice_before_relaxing": {"cell_A": [[7.758, 0.0, 0.0], [0.0, 7.758, 0.0], [0.0, 0.0, 32.798]], "symbols": ["Si", "Si", "Si", "Si", "Si", "Si", "Si", "Si", "Si", "Si", "Si", "Si", "Si", "Si", "Si", "Si", "Si", "Si", "Si", "Si", "Si", "Ge", "Si", "Si", "Si", "Si", "Si", "Si", "Si", "Si", "Si", "Ge", "Si", "Si", "Si", "Si", "Si", "Si", "Si", "Si", "Si", "Si", "Si", "Si", "Si", "Si", "Si", "Si", "Si", "Si", "Si", "Si", "Si", "Si", "Si", "Ge", "Si", "Si", "Si", "Si", "Si", "Si", "Ge", "Ge", "Ge", "Si", "Si", "Si", "Ge", "Si", "Ge", "Ge", "Ge", "Ge", "Ge", "Si", "Ge", "Ge", "Si", "Si", "Si", "Si", "Si", "Si", "Si", "Si", "Si", "Si", "Ge", "Si", "Si", "Si", "Ge", "Ge", "Ge", "Si"], "positions_A": [[7.758, 0.001, 0.675], [1.936, 0.004, 2.033], [1.936, 1.943, 3.382], [0.004, 1.943, 4.73], [0.024, 0.003, 6.062], [1.936, 0.003, 7.434], [1.939, 1.94, 8.792], [0.003, 1.943, 10.15], [0.003, 3.878, 0.681], [1.936, 3.875, 2.034], [1.94, 5.815, 3.376], [0.004, 5.815, 4.729], [0.001, 3.876, 6.082], [1.936, 3.876, 7.435], [1.916, 5.818, 8.772], [0.004, 5.815, 10.149], [3.879, 0.024, 0.695], [5.822, 0.004, 2.034], [5.822, 1.939, 3.387], [3.875, 1.943, 4.73], [3.855, 7.758, 6.068], [5.822, 0.003, 7.435], [5.819, 1.963, 8.813], [3.876, 1.943, 10.15], [3.876, 3.855, 0.701], [5.822, 3.875, 2.035], [5.818, 5.819, 3.382], [3.875, 5.815, 4.73], [3.879, 3.879, 6.088], [5.823, 3.876, 7.436], [5.843, 5.795, 8.792], [3.876, 5.815, 10.15], [7.758, 0.001, 11.496], [1.936, 0.004, 12.854], [1.936, 1.943, 14.203], [0.004, 1.943, 15.551], [0.003, 3.878, 11.502], [1.936, 3.875, 12.855], [1.94, 5.815, 14.197], [0.004, 5.815, 15.55], [3.879, 0.024, 11.517], [5.822, 0.004, 12.855], [5.822, 1.939, 14.209], [3.875, 1.943, 15.552], [3.876, 3.855, 11.522], [5.822, 3.875, 12.856], [5.818, 5.819, 14.203], [3.875, 5.815, 15.551], [0.009, 0.004, 16.974], [1.916, 7.752, 18.338], [1.929, 1.935, 19.682], [0.004, 1.931, 21.07], [0.008, 7.757, 22.441], [1.914, 0.023, 23.809], [1.923, 1.935, 25.158], [0.039, 1.933, 26.614], [0.029, 3.877, 16.948], [1.915, 3.886, 18.338], [1.925, 5.823, 19.688], [0.036, 5.825, 21.09], [0.028, 3.879, 22.414], [1.913, 3.855, 23.808], [1.949, 5.822, 25.179], [7.741, 5.827, 26.62], [3.873, 7.737, 16.953], [5.844, 0.025, 18.318], [5.829, 1.915, 19.708], [3.876, 1.93, 21.017], [3.872, 0.003, 22.434], [5.844, 7.73, 23.804], [5.835, 1.914, 25.184], [3.842, 1.932, 26.556], [3.849, 3.903, 16.924], [5.844, 3.853, 18.317], [5.833, 5.845, 19.716], [3.844, 5.826, 21.038], [3.848, 3.874, 22.405], [5.844, 3.91, 23.803], [5.81, 5.844, 25.207], [3.895, 5.829, 26.564], [0.009, 0.004, 28.018], [1.916, 7.752, 29.381], [1.929, 1.935, 30.726], [0.004, 1.931, 32.114], [0.029, 3.877, 27.992], [1.915, 3.886, 29.381], [1.925, 5.823, 30.732], [0.036, 5.825, 32.134], [3.873, 7.737, 27.996], [5.844, 0.025, 29.362], [5.829, 1.915, 30.752], [3.876, 1.93, 32.061], [3.849, 3.903, 27.968], [5.844, 3.853, 29.361], [5.833, 5.845, 30.76], [3.844, 5.826, 32.082]]}, "superlattice_after_relaxing": {"cell_A": [[7.758, 0.0, 0.0], [0.0, 7.758, 0.0], [0.0, 0.0, 32.798]], "symbols": ["Si", "Si", "Si", "Si", "Si", "Si", "Si", "Si", "Si", "Si", "Si", "Si", "Si", "Si", "Si", "Si", "Si", "Si", "Si", "Si", "Si", "Ge", "Si", "Si", "Si", "Si", "Si", "Si", "Si", "Si", "Si", "Ge", "Si", "Si", "Si", "Si", "Si", "Si", "Si", "Si", "Si", "Si", "Si", "Si", "Si", "Si", "Si", "Si", "Si", "Si", "Si", "Si", "Si", "Si", "Si", "Ge", "Si", "Si", "Si", "Si", "Si", "Si", "Ge", "Ge", "Ge", "Si", "Si", "Si", "Ge", "Si", "Ge", "Ge", "Ge", "Ge", "Ge", "Si", "Ge", "Ge", "Si", "Si", "Si", "Si", "Si", "Si", "Si", "Si", "Si", "Si", "Ge", "Si", "Si", "Si", "Ge", "Ge", "Ge", "Si"], "positions_A": [[7.769, 0.007, 0.682], [1.942, 0.006, 2.037], [1.944, 1.948, 3.376], [0.002, 1.945, 4.714], [0.024, 0.005, 6.052], [1.936, 0.004, 7.429], [1.94, 1.94, 8.791], [0.004, 1.945, 10.149], [0.001, 3.872, 0.67], [1.942, 3.873, 2.015], [1.941, 5.81, 3.367], [0.003, 5.813, 4.719], [-0.001, 3.874, 6.075], [1.936, 3.875, 7.43], [1.916, 5.818, 8.77], [0.004, 5.814, 10.147], [3.869, 0.004, 0.673], [5.816, 0.001, 2.018], [5.815, 1.939, 3.371], [3.878, 1.945, 4.727], [3.855, 7.757, 6.061], [5.822, 0.003, 7.431], [5.819, 1.965, 8.812], [3.876, 1.945, 10.156], [3.878, 3.875, 0.661], [5.816, 3.878, 2.017], [5.817, 5.818, 3.371], [3.876, 5.813, 4.722], [3.88, 3.88, 6.084], [5.823, 3.875, 7.432], [5.843, 5.793, 8.791], [3.877, 5.814, 10.154], [7.756, -0.0, 11.492], [1.931, 0.002, 12.848], [1.927, 1.931, 14.206], [0.009, 1.935, 15.58], [0.006, 3.879, 11.504], [1.931, 3.877, 12.871], [1.933, 5.828, 14.207], [0.004, 5.824, 15.578], [3.883, 0.024, 11.523], [5.829, 0.004, 12.863], [5.832, 1.94, 14.219], [3.872, 1.934, 15.533], [3.874, 3.855, 11.535], [5.828, 3.875, 12.863], [5.827, 5.819, 14.213], [3.876, 5.825, 15.542], [0.002, 0.003, 16.939], [1.909, 7.761, 18.32], [1.921, 1.932, 19.681], [0.003, 1.93, 21.072], [0.007, 7.755, 22.438], [1.913, 0.023, 23.807], [1.921, 1.935, 25.159], [0.041, 1.933, 26.626], [0.031, 3.877, 16.918], [1.909, 3.876, 18.33], [1.923, 5.825, 19.669], [0.039, 5.826, 21.082], [0.028, 3.881, 22.411], [1.913, 3.856, 23.806], [1.949, 5.823, 25.182], [7.74, 5.828, 26.631], [3.878, 7.764, 16.945], [5.85, 0.022, 18.312], [5.837, 1.914, 19.7], [3.877, 1.929, 21.006], [3.871, 0.003, 22.428], [5.844, 7.729, 23.804], [5.836, 1.914, 25.188], [3.84, 1.933, 26.561], [3.847, 3.875, 16.923], [5.851, 3.855, 18.308], [5.834, 5.844, 19.71], [3.84, 5.827, 21.028], [3.847, 3.874, 22.398], [5.844, 3.912, 23.802], [5.81, 5.845, 25.211], [3.895, 5.829, 26.568], [0.011, 0.004, 28.038], [1.921, 7.749, 29.406], [1.938, 1.941, 30.741], [0.006, 1.935, 32.11], [0.029, 3.878, 28.008], [1.92, 3.89, 29.396], [1.932, 5.818, 30.762], [0.026, 5.823, 32.144], [3.87, 7.736, 28.004], [5.838, 0.026, 29.374], [5.82, 1.913, 30.769], [3.873, 1.935, 32.104], [3.849, 3.905, 27.974], [5.839, 3.852, 29.375], [5.826, 5.847, 30.771], [3.853, 5.823, 32.127]]}, "run_times": ["r²SCAN+rVV10 relaxation of a strained layer in VASP, 2 runs (32 atoms): 855 to 861 s each on 16 vCPUs (AMD EPYC, Intel Xeon).", "r²SCAN and HSE06 levels of a strained layer in VASP, 2 runs (32 atoms): 557 to 1,470 s each on 16 vCPUs (AMD EPYC).", "r²SCAN levels of a strained layer, without and with spin–orbit coupling, in VASP, 2 runs (32 atoms): 382 to 427 s each on 16 vCPUs (AMD EPYC).", "r²SCAN relaxation of the superlattice in VASP (96 atoms): 1,345 s on 60 vCPUs (AMD EPYC)."]}